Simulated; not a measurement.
{"formula": "Ca2NbN3", "space_group": "C2/c", "property": "relaxed structure and formation energy", "method": {"name": "r²SCAN", "program": "dft", "known_error": "On compounds other than oxides and halides in our tests, it missed measured formation enthalpies by 0.06 eV per atom and volumes by 1.6% on average. Its competing phases and elements may have used any of our builds. Put on one zero, their energies agreed within 0.13 meV per atom in nine of ten, but about one magnetic run in fifty ended in another state."}, "notes": ["A learned potential took the relaxation's first steps, and DFT finished it. No distortion of lower symmetry was looked for, except any that an order of spins or orbitals brings, so the crystal may be unstable against one.", "The hull is built from a list of measured and predicted phases of these elements, in the same method. Most of those were relaxed by a learned potential and then loosely by DFT, which in a few left the potential's cell as it was.", "In our tests the cohesive energies of 22 transition metals missed by 0.4 eV per atom on average, and a compound carries its elements' errors in proportion.", "A label such as N1 counts that element's sites, in the structure's order.", "The formation energy is relative to fcc Ca, bcc Nb and N₂ molecules.", "The gap in r²SCAN is typically 20 to 30% too narrow, by our tests."], "structure": {"cell": {"a": 10.573, "b": 5.133, "c": 6.346, "beta": 107.61}, "sites": [["Ca", "8f", 0.1718, 0.0009, 0.0862], ["Nb", "4e", 0, 0.4402, 0.25], ["N", "4e", 0, 0.0802, 0.25], ["N", "8f", 0.1414, 0.4968, 0.0698]], "relaxed_in": "r²SCAN", "before_relaxation": {"source": "a calculated one from the Open Quantum Materials Database", "space_group": "C2/c", "cell": {"a": 10.589, "b": 5.089, "c": 6.377, "beta": 107.67}, "sites": [["Ca", "8f", 0.1716, 0.0005, 0.0863], ["Nb", "4e", 0, 0.4433, 0.25], ["N", "4e", 0, 0.0739, 0.25], ["N", "8f", 0.143, 0.4964, 0.0705]]}}, "values": {"formation_energy_eV_per_atom": -1.406, "energy_above_hull_meV_per_atom": 10, "cohesive_energy_eV_per_atom": 5.57, "band_gap_eV": 1.24, "gap_is_direct": false, "least_direct_gap_eV": 1.42, "density_g_per_cm3": 4.35, "volume_Å3_per_atom": 13.68, "magnetic_order": "none", "dimensions_of_bonding": 3, "is_polar": false, "nearest_neighbours_Å": {"Nb–N": 1.85, "Ca–N": 2.38}, "neighbours": {"Ca": "6 N at 2.38 to 2.61 Å [CaN₆ octahedron, angles 75 to 97°]", "Nb": "5 N (1 at 1.85, 2 at 2.15 and 2 at 2.16 Å) and 2 Nb at 3.23 Å [NbN₅ square pyramid]", "N1": "1 Nb at 1.85 Å and 4 Ca at 2.38 Å", "N2": "2 Nb at 2.15 and 2.16 Å (97° apart) and 4 Ca (2 at 2.46, 1 at 2.56 and 1 at 2.61 Å)"}, "shortest_distances_of_other_pairs_Å": {"Ca–Ca": 3.17, "Ca–Nb": 3.26}, "lowest_mixture_of_other_formulas": [{"formula": "Ca5NbN5", "space_group": "Pbcm", "share_of_atoms": 0.611, "formation_energy_eV_per_atom": -1.271, "structure_is_by_analogy": true}, {"formula": "CaNb2N4", "space_group": "Cmcm", "share_of_atoms": 0.389, "formation_energy_eV_per_atom": -1.25, "structure_is_by_analogy": true}], "energy_above_that_mixture_meV_per_atom": -143}, "notes_on_the_results": {"notes": ["Through its 6 N, Ca shares edges with 7 Ca and 3 Nb, and corners with 4 Ca (Ca–N–Ca 160 to 166°) and 4 Nb. Through its 5 N, Nb shares edges with 6 Ca and 2 Nb, and corners with 8 Ca.", "The crystal lies 10 meV per atom above another structure of this formula, one from our own calculations in space group Cc. That structure has a formation energy of −1.416 eV per atom and 13.8 Å³ per atom, and is listed with 12 atoms in its primitive cell. On its own mesh of k-points, that structure's gap is 2.4 eV in r²SCAN.", "The relaxed crystal is itself among the listed phases, one from OQMD.", "No moments survive from a start with parallel spins.", "The band gap is indirect, from Γ to the zone-boundary point k = (1, 0, 0). The least direct gap lies at the zone-boundary point k = (1, 0, 0). Here k is in the reciprocal axes of the conventional cell."]}, "run_times": {"relaxation_and_ground_state": ["The learned potential PET-MAD, first guess at the structure, which DFT may not use (12 atoms): 11 s on 4 vCPUs (Intel Xeon).", "r²SCAN single point, 2 runs (12 atoms): 15 s (60 k-points, spin-polarised) and 22 s (240 k-points) on 4 vCPUs (AMD EPYC).", "r²SCAN relaxation (12 atoms, 60 k-points, 7 steps): 17 s on 4 vCPUs (AMD EPYC).", "r²SCAN single point with band energies (12 atoms, 60 k-points, bands at 115 k-points): 7 s on 16 vCPUs (AMD EPYC).", "r²SCAN single point with band energies (12 atoms, 60 k-points, bands at 11 k-points): 9 s on 4 vCPUs (AMD EPYC).", "Together these used 6.8 vCPU-minutes."]}}